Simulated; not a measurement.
{"formula": "KCu(HSeO3)2Cl", "space_group": "P2/c", "property": "relaxed structure and formation energy", "method": {"name": "r²SCAN", "program": "dft", "known_error": "On oxides and halides in our tests, it missed measured formation enthalpies by 0.07 eV per atom and volumes by 1% on average. Its competing phases and elements may have used any of our builds. Put on one zero, their energies agreed within 0.13 meV per atom in nine of ten, but about one magnetic run in fifty ended in another state."}, "notes": ["A learned potential took the relaxation's first steps, and DFT finished it. No distortion of lower symmetry was looked for, except any that an order of spins or orbitals brings, so the crystal may be unstable against one.", "The hull is built from a list of measured and predicted phases of these elements, in the same method. Most of those were relaxed by a learned potential and then loosely by DFT, which in a few left the potential's cell as it was.", "In our tests the cohesive energies of 22 transition metals missed by 0.4 eV per atom on average, and a compound carries its elements' errors in proportion.", "A label such as O1 counts that element's sites, in the structure's order.", "Our list of phases has no other structure of this formula, so none was compared.", "r²SCAN binds monovalent Cu in oxides too weakly against divalent Cu and the metal, by about 0.1 eV for each Cu atom in our test against measurement. So it makes Cu₂O unstable against CuO and Cu, though the real one is stable. r²SCAN binds monovalent Cu in halides too weakly against divalent Cu and the metal, by 0.3 to 0.5 eV for each Cu atom in our tests against measurement. So it makes the real CuCl, CuBr and CuI unstable, and halides with less Cu too stable.", "r²SCAN can choose the wrong magnetic order, or give one to a crystal that really has none."], "caution": "Some of these results are doubtful; see the notes after them.", "values": {"formation_energy_eV_per_atom": -1.079, "energy_above_hull_meV_per_atom": 0, "cohesive_energy_eV_per_atom": 3.6, "band_gap_eV": 1.28, "gap_is_direct": true, "least_direct_gap_eV": 1.28, "density_g_per_cm3": 3.45, "volume_Å3_per_atom": 14.57, "magnetic_order": "antiferromagnetic", "kind_of_order_is_decided_in_this_method": true, "net_moment_μB_per_formula_unit": 0.0, "dimensions_of_bonding": 3, "is_polar": false, "nearest_neighbours_Å": {"H–O": 1.0, "Se–O": 1.7, "Cu–O": 1.96, "Cu–Cl": 2.62, "K–O": 2.77}, "neighbours": {"K": "6 O (2 at 2.77, 2 at 2.80 and 2 at 2.85 Å) and 2 Cl at 3.37 Å [2 more O at 3.56 Å]", "Cu": "4 O (2 at 1.96 and 2 at 1.99 Å) and 1 Cl at 2.62 Å [CuO₄Cl square pyramid]", "H": "1 O at 1.00 Å, facing 1 O at 1.64 Å (O–H···O 178°)", "Se": "3 O (1 at 1.70, 1 at 1.71 and 1 at 1.76 Å) [SeO₃ trigonal pyramid]", "Cl": "1 Cu at 2.62 Å and 2 K at 3.37 Å", "O1": "1 H at 1.00 Å, 1 Se at 1.76 Å and 1 K at 2.77 Å", "O2": "1 H at 1.64 Å (bonded to another atom), 1 Se at 1.71 Å, 1 Cu at 1.99 Å (Se–O–Cu 113°) and 1 K at 2.80 Å", "O3": "1 Se at 1.70 Å, 1 Cu at 1.96 Å (Se–O–Cu 119°) and 1 K at 2.85 Å"}, "shortest_distances_of_other_pairs_Å": {"K–Cu": 3.7, "K–Se": 3.75}, "lowest_mixture_of_other_formulas": [{"formula": "Cu(HSeO3)2", "space_group": "P2_1/c", "share_of_atoms": 0.846, "formation_energy_eV_per_atom": -0.857, "structure_is_from": "the Materials Project"}, {"formula": "KCl", "space_group": "Fm-3m", "share_of_atoms": 0.154, "formation_energy_eV_per_atom": -2.238, "structure_is_from": "the Materials Project"}], "energy_above_that_mixture_meV_per_atom": -9}, "structure": {"cell": {"a": 6.235, "b": 5.892, "c": 10.496, "beta": 100.73}, "sites": [["K", "2e", 0, 0.1614, 0.25], ["Cu", "2f", 0.5, 0.5007, 0.25], ["H", "4g", 0.072, 0.3371, 0.5941], ["Se", "4g", 0.2977, 0.303, 0.981], ["Cl", "2f", 0.5, 0.9452, 0.25], ["O", "4g", 0.0333, 0.2067, 0.916], ["O", "4g", 0.238, 0.4441, 0.1128], ["O", "4g", 0.317, 0.4719, 0.3818]], "relaxed_in": "r²SCAN", "before_relaxation": {"source": "a calculated one from the Open Quantum Materials Database", "space_group": "P2/c", "cell": {"a": 6.211, "b": 5.722, "c": 10.522, "beta": 100.96}, "sites": [["K", "2e", 0, 0.1695, 0.25], ["Cu", "2f", 0.5, 0.4976, 0.25], ["H", "4g", 0.0755, 0.3321, 0.5941], ["Se", "4g", 0.3012, 0.2969, 0.9812], ["Cl", "2f", 0.5, 0.9553, 0.25], ["O", "4g", 0.0333, 0.1961, 0.9132], ["O", "4g", 0.2361, 0.4501, 0.112], ["O", "4g", 0.3202, 0.4644, 0.3826]]}}, "notes_on_the_results": {"notes": ["Through its 1 Cl and 4 O, Cu shares corners with 4 Se. Through its 3 O, Se shares corners with 2 Cu. That count leaves out K.", "The formation energy is relative to bcc K, fcc Cu, H₂ molecules, trigonal Se, Cl₂ molecules and O₂ molecules.", "The band gap is direct, at the zone-boundary point k = (0.5, 0.5, −0.5). The valence bands are as high at the zone-boundary point k = (0.5, 0.5, 0), to within 0.01 eV. Here k is in the reciprocal axes of the conventional cell.", "Without a U, the gap in r²SCAN of a compound with moments on an open d shell can be several times too narrow."]}, "run_times": {"relaxation_and_ground_state": ["The learned potential PET-MAD, first guess at the structure, which DFT may not use (26 atoms): 20 s on 4 vCPUs (AMD EPYC).", "r²SCAN single point, 9 runs (26 atoms): from 10 s (18 k-points, light settings) to 35 s (18 k-points, spin-polarised, light settings) on 4 vCPUs, summing to 3.0 min.", "r²SCAN single point, 12 runs (spin-polarised): from 11 s (52 atoms, 12 k-points, light settings) to 60 s (26 atoms, 120 k-points) on 16 vCPUs (Intel Xeon), summing to 4.3 min.", "r²SCAN relaxation (26 atoms, 24 k-points, spin-polarised, 7 steps): 26 s on 16 vCPUs (Intel Xeon).", "r²SCAN single point with band energies, 2 runs (26 atoms, 120 k-points, spin-polarised): 80 s (bands at 77 k-points) and 91 s (bands at 35 k-points) on 16 vCPUs (Intel Xeon).", "Together these used 2.3 vCPU-hours."]}}